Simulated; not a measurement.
{"property": "hyperfine couplings of a paramagnetic defect, as ESR and ENDOR would see them", "host": "β-Ga₂O₃", "formula": "Ga2O3", "defect": "Fe on a site of Ga", "symbol": "Fe_Ga", "charge": -1, "spin_S": "2", "lies_on": "site 2 of Ga's 2 kinds (6 O at a mean 2.00 Å in the crystal)", "method": "Every coupling is calculated by DFT, and not measured, in the plane-wave PAW program VASP 6.6.1 (a patched build), with the tensors as in Szász, Hornos, Marsman and Gali (Phys. Rev. B 88, 075202). Each is under its method's name: the screened hybrid HSE06; DD-PBE0, an unscreened hybrid with a share of 1/ε∞ = 0.265 of exact exchange (with ε∞ from r²SCAN in our DFT code); the meta-GGA r²SCAN; or the GGA PBEsol. With less exact exchange a trapped carrier tends to spread further. The cell has 170 sites, on r²SCAN's lattice from our DFT code, with one mean-value k-point, a cutoff of 405 eV and the PAW files Fe_pv, Ga_d_GW and O. The starting structure and the spin came from an earlier search over sites, shapes and spins, in r²SCAN and HSE06 in our DFT code. HSE06 relaxed it at that spin, aiming at forces under 0.05 eV/Å. Each method was then made self-consistent at that one structure and spin, from HSE06's orbitals. To show the one k-point's error, which is probably smaller in the hybrids, PBEsol was also run on a 2×2×2 Monkhorst–Pack mesh. The contact term includes VASP's perturbative term for the core's polarisation at Fe and O, which VASP finds with a GGA's potential in every method. It leaves out the frozen core's polarisation at Ga. No zero-field splitting is given, since this method can't give one for spins on heavier atoms or on separate anions. The calculation is scalar-relativistic, with no spin–orbit coupling, and so has no g shift and no orbital term. It has no vibrations either. Nuclear spins, moments and abundances are from EasySpin's table, after Stone (IAEA INDC(NDS)-0658 and 0650).", "lab_check": "For transition-metal guests' own nuclei, the method missed its check against 28 measured couplings: HSE06's median error in a coupling's size was 39%, with 8 within 30%. DD-PBE0's was 39%, r²SCAN's 51% and PBEsol's 48%. Even the 16 d³ and d⁵ ions of V to Fe, which have little orbital moment, were all too small in size in HSE06, by 30 to 57%. The 5 d⁷ and d⁸ ions of Co, Ni and Cu, whose orbital term is left out, were all too large, by 15 to 216%. For nuclei other than transition-metal guests' own, the method passed its check against 73 measured couplings of 45 centres: HSE06's median error in a coupling's size was 7%, with 65 within 30%. DD-PBE0's was 7%, r²SCAN's 10% and PBEsol's 19%. HSE06's median error in 16 measured quadrupole couplings' sizes was 8%, and 58 of 71 centres had the point group of their source's model. Signs weren't checked, and many of the measured values were read from abstracts or from others' tables. Another 8 measured centres have no finished calculation.", "known_error": "In tests in HSE06 on a few centres, the largest coupling of the atom with the most spin changed by up to 7% in a cell twice as large (5 centres, in SiC, AlN, Si₃N₄ and HfO₂), by up to 3% with a higher cutoff and finer grids (9 centres), and by under 1% when relaxed further (10). In the first two of those tests, weaker couplings changed by up to 11% and 6%. All of those were at the Γ point. For five more centres in smaller cells of InGaZnO₄, In₂O₃ and ZnO, three of them at a mean-value point, the higher cutoff and finer grids changed none by over 4%. In narrower gaps the spin reaches further, and the errors are larger: for Se⁺ in Si, in PBEsol, 512 sites on a mesh changed the nearest Si's coupling by about 20%, and a weaker one by over a factor of two. Each PAW file was tested on a few small radicals or free ions, against all-electron X2C in PySCF in the same functional, with the coupling's operator by our own code. Each isotope below has VASP's error in a for the worst test with s-like spin, and for the worst with pure p or d spin, whose a comes from polarisation alone, where there was such a test. Those errors are percentages of the all-electron HSE06 value, and a positive one lies on the side away from zero. With p or d spin, much of r²SCAN's and PBEsol's difference from HSE06 in a is this error in the core's treatment, so b and the atoms' spins compare the functionals more fairly. The field gradients weren't tested in that way. Quadrupole couplings of B, Zn, Ga, Ge and In may be somewhat off. Searching 61 defects again, with three times the random moves, found a lower state at 7 of their 183 stable charges (4%).", "definitions": "Couplings are for H = S·A·I, with the state's whole spin S, and include the sign of the isotope's magnetic moment. The isotropic part a is the contact term. The axial part b is half of the dipolar principal value of largest size, so an axial tensor has a + 2b along its axis and a − b across it. At g = 2, 28.0 MHz splits a line by 1 mT. Vzz is the electric field gradient's principal value of largest size, and η is |Vxx − Vyy|/|Vzz|. In the methods other than HSE06, b and Vzz are from the principal values whose axes lie nearest to HSE06's. An atom's spin is the net spin, in electrons, of all the space that is nearer to it than to any other atom, so a vacancy's is shared among its neighbours. The parts by angular momentum are those within its PAW sphere, which misses much of a diffuse orbital and can take in some of a neighbour's. Places are in Å from the defect's middle. They and the axes are in the Cartesian frame of the primitive cell below. A small v is a vacancy.", "notes": ["In PBEsol on the mesh a level is partly filled, or a filled one lies above an empty one, so there the state isn't a gapped ground state at this spin.", "Spin lies in the d shell of Fe. Except in high-spin d⁵ and octahedral d³, the missing orbital term can change its couplings by up to a factor of three, or even their sign."], "structure_in_HSE06": {"in_words": "One Fe lies on a 6-fold site of Ga, with 6 O at 2.01 to 2.22 Å.", "atoms_as_element_x_y_z_spin": ["Fe 0.00 0.00 0.00 3.70", "O -1.98 0.00 -0.34 0.06", "O 0.43 -1.65 -1.18 0.05", "O 0.43 1.65 -1.19 0.05", "O 1.96 0.00 0.77 0.05", "O -0.14 1.65 1.47 0.03", "O -0.14 -1.65 1.47 0.03"]}, "spin_on_all_atoms_by_element": {"HSE06": {"Fe": 3.7, "Ga": 0.02, "O": 0.28}, "DD-PBE0": {"Fe": 3.71, "Ga": 0.02, "O": 0.28}, "r²SCAN": {"Fe": 3.71, "Ga": -0.01, "O": 0.31}, "PBEsol": {"Fe": 3.7, "Ga": -0.05, "O": 0.36}, "PBEsol on the mesh": {"Fe": 3.72, "Ga": -0.07, "O": 0.35}}, "isotopes": {"⁵⁷Fe": {"I": "1/2", "γ/2π_MHz/T": 1.379, "natural_abundance_percent": 2.119, "tests_on_radicals": {"with pure d spin": {"all_electron_a_in_HSE06_MHz": -40.0, "VASP's_error_percent": {"HSE06": -3, "r²SCAN": 23, "PBEsol": 2}}}}, "¹⁷O": {"I": "5/2", "γ/2π_MHz/T": -5.774, "Q_barn": -0.0256, "natural_abundance_percent": 0.038, "tests_on_radicals": {"with s-like spin": {"all_electron_a_in_HSE06_MHz": -275, "VASP's_error_percent": {"HSE06": 3, "r²SCAN": 15, "PBEsol": 6}}, "with pure p spin": {"all_electron_a_in_HSE06_MHz": -58.8, "VASP's_error_percent": {"HSE06": 5, "r²SCAN": 69, "PBEsol": 19}}, "VASP's_error_in_b_in_HSE06_percent": 2}}, "⁶⁹Ga": {"I": "3/2", "γ/2π_MHz/T": 10.248, "Q_barn": 0.171, "natural_abundance_percent": 60.108, "tests_on_radicals": {"with s-like spin": {"all_electron_a_in_HSE06_MHz": 1783, "VASP's_error_percent": {"HSE06": -1, "r²SCAN": -3, "PBEsol": 0}}, "with pure p spin": {"all_electron_a_in_HSE06_MHz": -310, "VASP's_error_percent": {"HSE06": 22, "r²SCAN": 31, "PBEsol": 5}}, "VASP's_error_in_b_in_HSE06_percent": -2}}}, "about_the_shells": "No symmetry was imposed on the runs. The approximate point group has those of the crystal's operations that keep the nearby atoms within 0.07 Å (0.2 Å in a flexible network, if its bonds match), and the main spins and their couplings within 15%, in HSE06 or on a mesh if one was run. Spins and tensors are averaged over it, since the supercell and its k-point often have less symmetry than the defect. Where they split like nuclei by more than that, the group found is too low. A shell is the nuclei of one element that lie about as far from the defect's middle and whose principal values match within about 5% of the largest, by symmetry or by chance. Its values are their mean, and its place, neighbours and axis are those of one of them. Only the defect's own atoms, those with the most spin and the most strongly coupled are given, and none that lies nearly as close to the defect's image in the next cell. The values are for one frozen structure, whose spin can be gathered on fewer atoms than ESR finds. A real centre that hops or tunnels between like distortions shows their average, and one on another of the host's sites may differ.", "approximate_point_group": "Cs", "shells": [{"nucleus": "⁵⁷Fe", "count": 1, "role": "the defect's own and the one with the most spin in HSE06", "place_Å": "0.00 0.00 0.00", "neighbours": "6 O at 2.01 to 2.22 Å", "spin_on_each_atom": {"HSE06": 3.701, "DD-PBE0": 3.705, "r²SCAN": 3.705, "PBEsol": 3.698, "PBEsol on the mesh": 3.718}, "spin_in_its_sphere_in_HSE06": {"s": 0.015, "p": 0.017, "d": 3.639}, "isotropic_a_MHz": {"HSE06": -21.6, "DD-PBE0": -21.9, "r²SCAN": -18.9, "PBEsol": -19.4, "PBEsol on the mesh": -19.0}, "core's_part_of_a_in_HSE06_MHz": -31.3, "axial_b_MHz": {"HSE06": 5.7, "DD-PBE0": 5.71, "r²SCAN": 4.89, "PBEsol": 4.23, "PBEsol on the mesh": 4.06}, "principal_values_in_HSE06_MHz": [-29.8, -24.9, -10.2], "axis_of_b_in_HSE06": "0.99 0.00 0.16"}, {"nucleus": "¹⁷O", "count": 1, "place_Å": "-1.98 0.00 -0.34", "from_the_nearest_atom_with_the_most_spin_Å": 2.01, "neighbours": "2 Ga at 1.81 Å and 1 Fe at 2.01 Å", "spin_on_each_atom": {"HSE06": 0.058, "DD-PBE0": 0.058, "r²SCAN": 0.071, "PBEsol": 0.091, "PBEsol on the mesh": 0.092}, "spin_in_its_sphere_in_HSE06": {"s": 0.006, "p": 0.029}, "isotropic_a_MHz": {"HSE06": -13.4, "DD-PBE0": -13.3, "r²SCAN": -16.7, "PBEsol": -15.7, "PBEsol on the mesh": -15.3}, "core's_part_of_a_in_HSE06_MHz": 1.15, "axial_b_MHz": {"HSE06": -1.19, "DD-PBE0": -1.19, "r²SCAN": -1.33, "PBEsol": -1.29, "PBEsol on the mesh": -1.33}, "principal_values_in_HSE06_MHz": [-15.8, -12.9, -11.6], "axis_of_b_in_HSE06": "0.99 0.00 0.13", "quadrupole_coupling_eQVzz/h_MHz": {"HSE06": 5.9, "DD-PBE0": 5.89, "r²SCAN": 5.77, "PBEsol": 5.72, "PBEsol on the mesh": 5.73}, "η_in_HSE06": 0.44}, {"nucleus": "¹⁷O", "count": 2, "place_Å": "0.43 -1.65 -1.18", "from_the_nearest_atom_with_the_most_spin_Å": 2.08, "neighbours": "2 Ga at 1.80 to 1.89 Å and 1 Fe at 2.08 Å", "spin_on_each_atom": {"HSE06": 0.046, "DD-PBE0": 0.045, "r²SCAN": 0.057, "PBEsol": 0.08, "PBEsol on the mesh": 0.082}, "spin_in_its_sphere_in_HSE06": {"s": 0.005, "p": 0.031}, "isotropic_a_MHz": {"HSE06": -11.2, "DD-PBE0": -11.2, "r²SCAN": -12.8, "PBEsol": -11.7, "PBEsol on the mesh": -11.4}, "core's_part_of_a_in_HSE06_MHz": 1.24, "axial_b_MHz": {"HSE06": -1.73, "DD-PBE0": -1.73, "r²SCAN": -1.91, "PBEsol": -2.12, "PBEsol on the mesh": -2.18}, "principal_values_in_HSE06_MHz": [-14.7, -10.4, -8.55], "axis_of_b_in_HSE06": "-0.28 0.82 0.50", "quadrupole_coupling_eQVzz/h_MHz": {"HSE06": -4.51, "DD-PBE0": -4.5, "r²SCAN": -4.25, "PBEsol": -4.09, "PBEsol on the mesh": -4.06}, "η_in_HSE06": 0.74}, {"nucleus": "¹⁷O", "count": 3, "place_Å": "1.96 0.00 0.77", "from_the_nearest_atom_with_the_most_spin_Å": 2.1, "neighbours": "3 Ga at 1.84 to 2.04 Å and 1 Fe at 2.10 Å", "spin_on_each_atom": {"HSE06": 0.037, "DD-PBE0": 0.037, "r²SCAN": 0.044, "PBEsol": 0.056, "PBEsol on the mesh": 0.057}, "spin_in_its_sphere_in_HSE06": {"s": 0.004, "p": 0.023}, "isotropic_a_MHz": {"HSE06": -9.28, "DD-PBE0": -9.25, "r²SCAN": -9.92, "PBEsol": -8.62, "PBEsol on the mesh": -8.62}, "core's_part_of_a_in_HSE06_MHz": 0.92, "axial_b_MHz": {"HSE06": -1.78, "DD-PBE0": -1.77, "r²SCAN": -2.03, "PBEsol": -2.3, "PBEsol on the mesh": -2.34}, "principal_values_in_HSE06_MHz": [-12.8, -7.67, -7.34], "axis_of_b_in_HSE06": "0.91 0.00 0.41", "quadrupole_coupling_eQVzz/h_MHz": {"HSE06": 3.42, "DD-PBE0": 3.43, "r²SCAN": 3.19, "PBEsol": 2.93, "PBEsol on the mesh": 2.9}, "η_in_HSE06": 0.94}, {"nucleus": "⁶⁹Ga", "count": 2, "place_Å": "-2.91 -1.52 -0.61", "from_the_nearest_atom_with_the_most_spin_Å": 3.34, "neighbours": "4 O at 1.81 to 1.87 Å", "spin_on_each_atom": {"HSE06": 0.005, "DD-PBE0": 0.005, "r²SCAN": 0.005, "PBEsol": 0.006, "PBEsol on the mesh": 0.005}, "spin_in_its_sphere_in_HSE06": {"s": 0.002, "p": 0.002, "d": 0.001}, "isotropic_a_MHz": {"HSE06": 9.01, "DD-PBE0": 8.74, "r²SCAN": 10.2, "PBEsol": 8.71, "PBEsol on the mesh": 6.92}, "axial_b_MHz": {"HSE06": 0.6, "DD-PBE0": 0.6, "r²SCAN": 0.63, "PBEsol": 0.73, "PBEsol on the mesh": 0.75}, "principal_values_in_HSE06_MHz": [10.2, 8.7, 8.11], "axis_of_b_in_HSE06": "0.61 0.77 0.17", "quadrupole_coupling_eQVzz/h_MHz": {"HSE06": 19.1, "DD-PBE0": 19.2, "r²SCAN": 18.6, "PBEsol": 18.4, "PBEsol on the mesh": 18.4}, "η_in_HSE06": 0.09}, {"nucleus": "⁶⁹Ga", "count": 2, "caution": "Some of these results are doubtful; see the notes after them.", "place_Å": "0.01 -3.04 0.02", "from_the_nearest_atom_with_the_most_spin_Å": 3.04, "neighbours": "6 O at 1.89 to 2.11 Å", "spin_on_each_atom": {"HSE06": -0.001, "DD-PBE0": -0.001, "r²SCAN": -0.004, "PBEsol": -0.005, "PBEsol on the mesh": -0.002}, "spin_in_its_sphere_in_HSE06": {"s": -0.002}, "isotropic_a_MHz": {"HSE06": -7.86, "DD-PBE0": -7.53, "r²SCAN": -25.6, "PBEsol": -33.3, "PBEsol on the mesh": -18.4}, "axial_b_MHz": {"HSE06": 0.58, "DD-PBE0": 0.58, "r²SCAN": 0.59, "PBEsol": 0.59, "PBEsol on the mesh": 0.59}, "principal_values_in_HSE06_MHz": [-8.53, -8.35, -6.71], "axis_of_b_in_HSE06": "-0.01 1.00 -0.02", "quadrupole_coupling_eQVzz/h_MHz": {"HSE06": -7.96, "DD-PBE0": -8.02, "r²SCAN": -7.19, "PBEsol": -6.76, "PBEsol on the mesh": -6.77}, "η_in_HSE06": 0.56, "notes_on_the_results": {"caution": ["Between the one k-point and the mesh, PBEsol differs by over a third in this shell's largest hyperfine coupling, so every method is rough there."]}}, {"nucleus": "⁶⁹Ga", "count": 2, "place_Å": "1.72 1.52 2.11", "from_the_nearest_atom_with_the_most_spin_Å": 3.11, "neighbours": "6 O at 1.95 to 2.10 Å", "spin_on_each_atom": {"HSE06": 0.001, "DD-PBE0": 0.001, "r²SCAN": 0.001, "PBEsol": 0.001, "PBEsol on the mesh": 0.0}, "spin_in_its_sphere_in_HSE06": {"s": 0.001}, "isotropic_a_MHz": {"HSE06": 2.84, "DD-PBE0": 2.76, "r²SCAN": 2.88, "PBEsol": 0.77, "PBEsol on the mesh": -2.92}, "axial_b_MHz": {"HSE06": 0.6, "DD-PBE0": 0.6, "r²SCAN": 0.6, "PBEsol": 0.62, "PBEsol on the mesh": 0.62}, "principal_values_in_HSE06_MHz": [4.03, 2.31, 2.17], "axis_of_b_in_HSE06": "0.53 0.49 0.69", "quadrupole_coupling_eQVzz/h_MHz": {"HSE06": 13.5, "DD-PBE0": 13.5, "r²SCAN": 13.0, "PBEsol": 12.8, "PBEsol on the mesh": 12.8}, "η_in_HSE06": 0.32}, {"nucleus": "⁶⁹Ga", "count": 2, "caution": "Some of these results are doubtful; see the notes after them.", "place_Å": "-0.10 -1.53 -2.90", "from_the_nearest_atom_with_the_most_spin_Å": 3.28, "neighbours": "4 O at 1.80 to 1.88 Å", "spin_on_each_atom": {"HSE06": 0.002, "DD-PBE0": 0.002, "r²SCAN": 0.003, "PBEsol": 0.004, "PBEsol on the mesh": 0.002}, "spin_in_its_sphere_in_HSE06": {"p": 0.001, "d": 0.001}, "isotropic_a_MHz": {"HSE06": 2.19, "DD-PBE0": 2.05, "r²SCAN": 6.82, "PBEsol": 8.54, "PBEsol on the mesh": 0.93}, "axial_b_MHz": {"HSE06": 0.46, "DD-PBE0": 0.46, "r²SCAN": 0.48, "PBEsol": 0.53, "PBEsol on the mesh": 0.52}, "principal_values_in_HSE06_MHz": [3.11, 1.99, 1.47], "axis_of_b_in_HSE06": "0.04 0.36 0.93", "quadrupole_coupling_eQVzz/h_MHz": {"HSE06": -21.8, "DD-PBE0": -21.9, "r²SCAN": -20.6, "PBEsol": -19.7, "PBEsol on the mesh": -19.6}, "η_in_HSE06": 0.57, "notes_on_the_results": {"caution": ["Between the one k-point and the mesh, PBEsol differs by over a third in this shell's largest hyperfine coupling, so every method is rough there."]}}], "agreement_between_methods": {"about": "Each is against HSE06. The overlap is 1 − Σ|s − s′|/Σ(|s| + |s′|) over all atoms, and is 1 where their spins are the same. The counts and the mean are over the shells above that have a principal value of 5 MHz or more in HSE06, and the mean is of the changes' sizes, in the principal value whose axis lies nearest to that of HSE06's largest. DD-PBE0 has nearly HSE06's share of exact exchange in this host, so their agreement is little test.", "DD-PBE0": {"overlap_of_the_atoms'_spins": 1.0, "shells_with_the_same_sign_of_a": "6 of 6", "same_strongest_shell": true, "mean_change_in_the_largest_principal_value_percent": 2}, "r²SCAN": {"overlap_of_the_atoms'_spins": 0.98, "shells_with_the_same_sign_of_a": "6 of 6", "same_strongest_shell": false, "mean_change_in_the_largest_principal_value_percent": 46}, "PBEsol": {"overlap_of_the_atoms'_spins": 0.96, "shells_with_the_same_sign_of_a": "6 of 6", "same_strongest_shell": false, "mean_change_in_the_largest_principal_value_percent": 57}}, "host_crystal": {"space_group": "C2/m", "primitive_cell_Å": ["0.0000 3.0398 0.0000", "-1.3888 0.0000 5.6410", "6.1283 -1.5199 0.0022"], "supercell_matrix": [[-2, -2, -1], [-4, 1, 0], [1, -1, -2]], "nearest_image_Å": 12.6}, "run_times": ["a rough start in PBEsol or PBEsol+U, an HSE06 relaxation, and the couplings in HSE06 and then in the three other methods, and in PBEsol on a mesh, in VASP (170 atoms): 23,540 s on 32 vCPUs (AMD EPYC)."]}